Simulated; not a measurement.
{"formula": "CePd2Si2", "space_group": "I4/mmm", "property": "altermagnetism and spin splitting", "method": {"name": "r²SCAN", "program": "dft", "known_error": "Its classing of a given order agreed with a second analysis for all 137 antiferromagnets in our tests, so it is as sure as the calculated order and structure."}, "notes": ["The remaining notes are on the crystal's structure and ground state.", "r²SCAN leaves the 4f electron of trivalent Ce at the Fermi level, which can make an insulator a metal. A partly filled 4f shell has several states in r²SCAN, and a calculation can end in one that is up to 0.1 eV per atom above the lowest.", "r²SCAN can give a metal moments that are too large, or that the real one lacks, and can choose the wrong order."], "caution": "The crystal's structure or ground state is in some doubt; see the notes after the results.", "structure": {"cell": {"a": 4.232, "c": 9.909}, "sites": [["Ce", "2a", 0, 0, 0], ["Pd", "4d", 0, 0.5, 0.25], ["Si", "4e", 0, 0, 0.3809]], "relaxed_in": "r²SCAN", "starting_structure": "a calculated one from the Materials Project"}, "values": {"is_altermagnet": false, "largest_spin_moment_within_a_sphere_μB": 0.85}, "measured": ["Measured: ordered moment 0.62 μB (ThCr2Si2 type, for Ce, neutron diffraction).", "Measured: ordered moment 0.66 μB (for Ce)."], "ground_state": {"method": "r²SCAN", "program": "dft", "energy_above_hull_meV_per_atom": 0, "magnetic_order": "antiferromagnetic"}, "notes_on_the_results": {"notes": ["In the calculated order, spins are opposed in all of the Ce–Ce pairs at 4.23 Å and in half at 5.79 Å. The real crystal's pattern can be another.", "It isn't an altermagnet, since a translation takes one spin's atoms to the other's, which makes the two spins' bands the same at every k-point. None of the orders that were searched is one.", "The remaining notes are on the crystal's structure and ground state.", "Learned potentials relaxed some other structures of this formula and put them higher, and DFT didn't calculate them, so one may still be lower."]}}